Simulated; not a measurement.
{"material": "AlN with Ca on 8.33% of the cation sites and Zr on 8.33% of the cation sites, stress-free", "wanted": "its permittivity, stiffness and piezoelectric constants", "series": ["AlN with 4 X on cation sites and 4 Zr on cation sites, in a cell of 48 formula units, stress-free: the element X changes", "AlN with 4 Ca on cation sites and 4 X on cation sites, in a cell of 48 formula units, stress-free: the element X changes", "AlN with n Ca on cation sites and n Zr on cation sites, in a cell of 48 formula units, stress-free: the number n changes", "Wurtzites with 4 Ca on cation sites and 4 Zr on cation sites, in a cell of 48 formula units, stress-free: the host changes"], "method": "Plane-wave PAW DFT in our DFT code, at 0 K, in a neutral periodic cell of 48 formula units, Al40Ca4Zr4N48, with a smooth cutoff centred at 570 eV (510 in HSE06). Structures were searched with the learned potential PET-MAD, and relaxed on the forces of r²SCAN+rVV10. The cations are in one fixed quasi-random arrangement. The cell's a and c are relaxed, and it keeps its hexagonal shape. Values in r²SCAN, PBEsol, LDA and HSE06 are each relaxed again in that functional, on its own lattice. Gaps are between the last filled and the first empty level on four k-points that include Γ, after a search for lower electronic states. Optical permittivities and Born charges are by perturbation theory, on k-points that our DFT code refines. The ions' harmonic response, the stiffness and the Berry phases are by finite differences on the k-point (¼, ¼, ¼), and in HSE06 on those four points.", "definitions": "Permittivities are relative and at fixed strain, stiffnesses are at fixed field, and piezoelectric constants are the proper ones. All are those of one domain, with no part from moving walls, hopping defects or a change of phase. Axis 3 is c, from a cation to the anion that it bonds along c, and the tensors are averaged about it. d33f = e33/C33 and e31f = e31 − e33·C13/C33 are a clamped film's, kt² = e33²/(e33² + ε₀·ε33·C33), and the sound speed is the longitudinal one at open circuit. The effective polar frequency is that at which one vibration with all the Born charges' strength would give the ions' part of the permittivity. The shifts are means along axis 3, for a field or a strain along it, and linearity is tested only there. Coordinations are Hoppe's effective ones.", "known_errors": ["Mean errors of r²SCAN+rVV10 against measurements at room temperature, with marks that were set beforehand: undoped wurtzites' stiffness, 5% on 15 values (mark 10%); undoped wurtzites' piezoelectric constants, 17% on 6 values (mark 20%); undoped wurtzites' static permittivity, 8% on 5 values (mark 15%); AlScN's stiffness, 5% on 14 values (mark 10%) and 8% on 6 changes with doping (mark 50%); AlScN's piezoelectric constants e, 10% on 11 values (mark 20%) and 22% on 2 changes with doping (mark 50%); AlScN's piezoelectric constants d, 13% on 7 values (mark 30%); d33 in wurtzite alloys other than AlScN, 57% on 4 values (mark 30%), which misses; their gain in d33, 37% on 6 changes with doping (mark 50%); AlN alloys' coupling, 36% on 7 values (mark 30%) and 65% on 2 changes with doping (mark 50%), which misses; AlN alloys' sound speed, 6% on 5 values (mark 7%) and 20% on 3 changes with doping (mark 50%); AlN alloys' static permittivity, 19% on 8 values (mark 20%); wurtzites' optical permittivity, 12% on 11 values (mark 10%) and 37% on 5 changes with doping (mark 50%), which misses.", "For AlN and its alloys alone, the sizes were off by these amounts: static permittivity −35 to +15% (9 values); constants e −13 to +24% (14 values); constants d −22 to +28% (9 values); coupling −4 to +94% (7 values); stiffness −16 to +14% (19 values); optical permittivity −6 to −3% (3 values).", "Most alloys' measured values are films' or resonators', and laboratories differ by up to about half, so that error may not all be the method's. Strained films, GaN's piezoelectric constants and hosts other than AlN, GaN and ZnO weren't checked against measurements.", "Against denser k-meshes, in three alloys, the semilocal permittivities, stiffnesses and e33 moved by 0.2% at most, and the shears' e by under 2%.", "In 8 polar cells VASP, along our DFT code's patterns of shifts, differed on average by 12.6% in the ions' part of ε33, 1.2% in e33 and 0.3% in C33.", "In 12 nitride alloys, the standard deviation between two or three quasi-random arrangements was 0 to 8% in e33, 1 to 12% in d33f and 0 to 5% in ε33."], "phases": {"wurtzite": {"static_permittivity_33": {"r²SCAN+rVV10": 11.29, "r²SCAN": 11.33, "PBEsol": 12.11, "LDA": 11.83, "HSE06": 11.24}, "static_permittivity_11": {"r²SCAN+rVV10": 9.01, "r²SCAN": 9.03, "PBEsol": 9.57, "LDA": 9.38, "HSE06": 8.89}, "optical_permittivity_33": {"r²SCAN+rVV10": 4.9, "r²SCAN": 4.88, "PBEsol": 5.38, "LDA": 5.29, "HSE06": 4.72}, "optical_permittivity_11": {"r²SCAN+rVV10": 4.68, "r²SCAN": 4.66, "PBEsol": 5.11, "LDA": 5.04, "HSE06": 4.52}, "e33_C_per_m2": {"r²SCAN+rVV10": 1.73, "r²SCAN": 1.68, "PBEsol": 1.84, "LDA": 1.93, "HSE06": 1.75}, "e31_C_per_m2": {"r²SCAN+rVV10": -0.65, "r²SCAN": -0.63, "PBEsol": -0.69, "LDA": -0.72, "HSE06": -0.64}, "e15_C_per_m2": {"r²SCAN+rVV10": -0.36, "r²SCAN": -0.35, "PBEsol": -0.38, "LDA": -0.4, "HSE06": -0.35}, "d33_pm_per_V": {"r²SCAN+rVV10": 9.0, "r²SCAN": 8.6, "PBEsol": 10.9, "LDA": 11.1, "HSE06": 9.2}, "d31_pm_per_V": {"r²SCAN+rVV10": -3.7, "r²SCAN": -3.5, "PBEsol": -4.4, "LDA": -4.5, "HSE06": -3.7}, "d15_pm_per_V": {"r²SCAN+rVV10": -3.7, "r²SCAN": -3.5, "PBEsol": -4.1, "LDA": -4.2, "HSE06": -3.5}, "d33f_pm_per_V": {"r²SCAN+rVV10": 6.02, "r²SCAN": 5.82, "PBEsol": 7.0, "LDA": 7.05, "HSE06": 6.13}, "e31f_C_per_m2": {"r²SCAN+rVV10": -1.36, "r²SCAN": -1.29, "PBEsol": -1.5, "LDA": -1.59, "HSE06": -1.36}, "thickness_coupling_kt2_percent": {"r²SCAN+rVV10": 9.5, "r²SCAN": 8.9, "PBEsol": 10.7, "LDA": 11.5, "HSE06": 9.7}, "C33_GPa": {"r²SCAN+rVV10": 288, "r²SCAN": 288, "PBEsol": 263, "LDA": 274, "HSE06": 285}, "C11_GPa": {"r²SCAN+rVV10": 327, "r²SCAN": 326, "PBEsol": 307, "LDA": 321, "HSE06": 328}, "C12_GPa": {"r²SCAN+rVV10": 139, "r²SCAN": 136, "PBEsol": 135, "LDA": 143, "HSE06": 138}, "C13_GPa": {"r²SCAN+rVV10": 117, "r²SCAN": 115, "PBEsol": 116, "LDA": 123, "HSE06": 118}, "C44_GPa": {"r²SCAN+rVV10": 99, "r²SCAN": 100, "PBEsol": 91, "LDA": 95, "HSE06": 101}, "sound_speed_along_c_km_per_s": {"r²SCAN+rVV10": 9.53, "r²SCAN": 9.52, "PBEsol": 9.19, "LDA": 9.3, "HSE06": 9.49}, "gap_eV": {"r²SCAN+rVV10": 2.63, "r²SCAN": 2.64, "PBEsol": 2.27, "LDA": 2.24, "HSE06": 3.53}, "lattice_constants_A": {"r²SCAN+rVV10": [3.207, 5.048], "r²SCAN": [3.211, 5.057], "PBEsol": [3.213, 5.047], "LDA": [3.189, 5.003], "HSE06": [3.208, 5.042]}, "what_explains_them_in_r²SCAN+rVV10": {"c_over_a": 1.574, "mean_u": 0.3866, "least_and_most_buckling_of_a_column_A": [0.24, 0.68], "volume_per_cation_site_A3": 22.47, "density_g_per_cm3": 3.505, "by_element": {"Al": {"coordination": 3.9, "bond_A": 1.901, "bader_charge_e": 2.49, "born_charge_11_33_e": [2.58, 2.72], "shift_against_N_pm_per_MV_per_cm": 0.25, "shift_against_N_pm_per_percent_of_strain": 0.89}, "Ca": {"coordination": 4.0, "bond_A": 2.251, "bader_charge_e": 1.43, "born_charge_11_33_e": [2.16, 2.34], "shift_against_N_pm_per_MV_per_cm": 0.33, "shift_against_N_pm_per_percent_of_strain": 2.51}, "Zr": {"coordination": 4.1, "bond_A": 2.069, "bader_charge_e": 2.3, "born_charge_11_33_e": [3.84, 4.22], "shift_against_N_pm_per_MV_per_cm": 0.4, "shift_against_N_pm_per_percent_of_strain": 1.83}, "N": {"coordination": 3.7, "bond_A": 1.918, "bader_charge_e": -2.39, "born_charge_11_33_e": [-2.65, -2.81]}}, "largest_shear_stress_that_the_held_shape_leaves_GPa": 0.9, "effective_polar_frequency_11_33_per_cm": [611, 534], "ions'_part_of_the_permittivity_33": {"linear": 6.38, "between fields of ±1 MV/cm": 6.38}, "with_the_ions_clamped": {"e33_C_per_m2": -0.48, "C33_GPa": 416}, "ions'_part_of_e33_C_per_m2": {"linear": 2.22, "between strains of ±0.5%": 2.22}}}}, "changes": {"from": "AlN, stress-free", "the wurtzite phase's static permittivity along c": {"r²SCAN+rVV10": 2.14, "r²SCAN": 2.16, "PBEsol": 2.32, "LDA": 2.3, "HSE06": 2.09, "methods_agree_on_the_sign": "yes"}, "the wurtzite phase's e33, in C/m²": {"r²SCAN+rVV10": 0.22, "r²SCAN": 0.22, "PBEsol": 0.25, "LDA": 0.29, "HSE06": 0.22, "methods_agree_on_the_sign": "yes"}, "the wurtzite phase's d33 with its plane clamped, in pm/V": {"r²SCAN+rVV10": 2.1, "r²SCAN": 2.01, "PBEsol": 2.52, "LDA": 2.62, "HSE06": 2.11, "methods_agree_on_the_sign": "yes"}, "the wurtzite phase's thickness coupling kt², in %": {"r²SCAN+rVV10": 2.7, "r²SCAN": 2.5, "PBEsol": 3.1, "LDA": 3.6, "HSE06": 2.6, "methods_agree_on_the_sign": "yes"}, "the wurtzite phase's C33, in GPa": {"r²SCAN+rVV10": -96, "r²SCAN": -96, "PBEsol": -91, "LDA": -97, "HSE06": -96, "methods_agree_on_the_sign": "yes"}}, "r²SCAN+rVV10_structure_of_the_wurtzite_phase": {"cell_A": [[9.62, 0.0, 0.0], [0.0, 11.108, 0.0], [0.0, 0.0, 10.095]], "fractional_positions": {"Al": "0.0009 0.9993 0.9988; 0.1636 0.2465 0.9961; 0.0005 0.1617 0.2491; 0.1603 0.4062 0.2495; 0.9965 0.9984 0.5018; 0.1584 0.2506 0.5007; 0.9969 0.1652 0.7489; 0.1606 0.4080 0.7504; 0.0076 0.5031 0.9938; 0.1578 0.7557 0.0021; 0.0016 0.6725 0.2554; 0.1586 0.9255 0.2507; 0.9945 0.5013 0.5094; 0.1550 0.7578 0.5036; 0.9979 0.6688 0.7495; 0.1591 0.9194 0.7544; 0.3295 0.9978 0.9967; 0.5004 0.2531 0.0043; 0.3304 0.1736 0.2449; 0.5050 0.4028 0.2484; 0.5040 0.2452 0.4958; 0.3314 0.1572 0.7528; 0.3289 0.4911 0.0148; 0.4979 0.7516 0.9982; 0.5052 0.9291 0.2566; 0.5090 0.7559 0.5081; 0.4973 0.9161 0.7517; 0.8320 0.2516 0.9905; 0.6683 0.1591 0.2556; 0.6725 0.9965 0.5048; 0.8342 0.2460 0.5047; 0.6653 0.1651 0.7433; 0.8382 0.4185 0.7541; 0.6645 0.5007 0.9963; 0.8437 0.7514 0.9939; 0.8378 0.9240 0.2564; 0.6770 0.5007 0.5110; 0.8379 0.7526 0.5082; 0.6759 0.6722 0.7512; 0.8411 0.9151 0.7491", "Ca": "0.3324 0.0100 0.4944; 0.5047 0.4018 0.7514; 0.3296 0.6672 0.7571; 0.6677 0.0039 0.9864", "Zr": "0.3263 0.6728 0.2313; 0.3296 0.4892 0.4819; 0.8411 0.4125 0.2443; 0.6715 0.6756 0.2475", "N": "0.9974 0.0039 0.1884; 0.1585 0.2480 0.1847; 0.9970 0.1644 0.4395; 0.1366 0.4104 0.4340; 0.9983 0.0049 0.6898; 0.1624 0.2441 0.6922; 0.9970 0.1662 0.9388; 0.1676 0.4134 0.9429; 0.0160 0.5106 0.1849; 0.1491 0.7634 0.1905; 0.9959 0.6623 0.4426; 0.1408 0.9096 0.4313; 0.0016 0.4994 0.6977; 0.1410 0.7635 0.6866; 0.0043 0.6641 0.9396; 0.1635 0.9175 0.9472; 0.3316 0.0042 0.1986; 0.5063 0.2417 0.1928; 0.3286 0.2079 0.4253; 0.5267 0.4116 0.4407; 0.3263 0.9939 0.7156; 0.4947 0.2144 0.6744; 0.3336 0.1687 0.9462; 0.4952 0.4211 0.9748; 0.3317 0.4814 0.2143; 0.5020 0.7693 0.1871; 0.3331 0.6798 0.4461; 0.5240 0.9076 0.4382; 0.3098 0.4820 0.6735; 0.5246 0.7582 0.6894; 0.3270 0.6603 0.9946; 0.4752 0.9025 0.9361; 0.6725 0.9996 0.2100; 0.8330 0.2372 0.1848; 0.6725 0.1642 0.4438; 0.8351 0.4145 0.4488; 0.6729 0.9979 0.7004; 0.8342 0.2532 0.6919; 0.6630 0.2000 0.9251; 0.8383 0.4216 0.9511; 0.6601 0.4971 0.1888; 0.8486 0.7591 0.1876; 0.6731 0.6641 0.4498; 0.8355 0.9141 0.4465; 0.6916 0.5122 0.6941; 0.8373 0.7510 0.6939; 0.6689 0.6686 0.9509; 0.8601 0.9046 0.9320"}}, "run_times": ["one phase's search with PET-MAD, and its r²SCAN+rVV10 relaxations in our DFT code, 2 runs (96 atoms): 150 to 359 s each on 4 vCPUs (AMD EPYC).", "r²SCAN+rVV10 relaxations and responses to fields and strains, for 1 phase, in our DFT code (96 atoms): 551 s on 16 vCPUs (AMD EPYC).", "the phases relaxed again in r²SCAN, in our DFT code, with steps from PET-MAD (96 atoms): 52 s on 8 vCPUs (AMD EPYC).", "r²SCAN relaxations and responses to fields and strains, for 1 phase, in our DFT code (96 atoms): 433 s on 16 vCPUs (AMD EPYC).", "the phases relaxed again in PBEsol, in our DFT code, with steps from PET-MAD (96 atoms): 29 s on 8 vCPUs (AMD EPYC).", "PBEsol relaxations and responses to fields and strains, for 1 phase, in our DFT code (96 atoms): 303 s on 16 vCPUs (AMD EPYC).", "the phases relaxed again in LDA, in our DFT code, with steps from PET-MAD (96 atoms): 51 s on 8 vCPUs (AMD EPYC).", "LDA relaxations and responses to fields and strains, for 1 phase, in our DFT code (96 atoms): 281 s on 16 vCPUs (AMD EPYC).", "HSE06 relaxations and responses to fields and strains, for 1 phase, in our DFT code (96 atoms): 145 s on one H100."]}